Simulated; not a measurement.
{"material": "amorphous SiO₂/largely crystalline HfO₂ with an oxide layer of 50% Nb and 50% Tm, at 10.9×10¹⁴ cations/cm²", "family": "thinner and thicker dipole layers between amorphous silica and largely crystalline hafnia", "design": {"dopant": "Nb", "codopant": "Tm", "share": 50, "cations": 12}, "added_cations_1e14_per_cm2": {"Nb": 5.44, "Tm": 5.44}, "method": "Learned potentials made this structure. NEP89 quenched the two films, and PET-MAD relaxed them, and then, with every mass set to 25 u, melted the middle of the stack at 5000 K, held it at 3200 K for 4.5 ps, cooled it to 1400 K in 9 ps and then to 100 K, and relaxed it. r²SCAN in our DFT code at 500 eV (PAW, Γ point, dipole correction) then relaxed it for up to 12 steps, towards 0.12 eV/Å. Atoms tagged 0 stayed where the potentials put them, and those tagged 2 moved as one body. The undoped stacks' and crystalline oxides' values were calculated beforehand in our DFT code, with the same PAW files. A threshold shift is the vacuum step of a blank, which is the same stack with a layer of HfO₂, less this stack's. The learned potential is poor for open 4f shells, so it melted Lu in place of Tm, and only the DFT relaxation tells the two apart. There Tm is trivalent, with its 4f electrons held in the core, so their levels are left out of the gap. The blank's layer has as many cations as this one. What HSE06 adds to the blank is taken from a blank with eight. No cell was tested for whether bonds still join the silica to the hafnia.", "check_against_measurements": "At this dose the method failed its check. With La, Al and Y, mean shifts from the blank were 0.37 V off, where predicting no shift gives 0.29, though the three came out in the measured order. From the stack with no layer, which wasn't the check's zero, they were 0.20 V off. The measured values were interpolated or scaled from other doses, and the other elements and quantities are unchecked at this one. No measured shift was compared for Nb. No measured shift was compared for Tm.", "limits": "There is no silicon channel, gate metal or fixed charge, and the layer was put at the interface by hand. The potentials have no explicit long-range electrostatics. PET-MAD's energies favour large dipoles more than r²SCAN's do, so it probably exaggerates differences between layers. The slab's free faces can set its gap. The melt's height is fixed by an assumed volume for each oxide, which the added thickness mostly repeats.", "note": "This is one small glass. Its step scatters from glass to glass by 0.6 to 1.2 V, depending on the layer, so only the mean of many is a prediction. A state's shares are as our DFT code divides it among the atoms, and another division would give other shares.", "caution": "Some of these results are doubtful; see the notes after them.", "zero_of_the_shifts": "The blank only adds HfO₂ to HfO₂, which should shift nothing, yet its vacuum step lies 0.41 ± 0.05 V from that of the stack with no layer, for an unknown cause. So the zero of these shifts is unsure by about that much, and those from the blank were mostly more negative than the measured ones. This layer's mean shift is negative from the blank and positive from the stack with no layer, so the calculation doesn't show which way it moves a threshold.", "threshold_shift_of_all_cells_V": {"mean": -0.107, "standard_error": 0.078, "cells": 128, "mean_from_the_stack_with_no_layer": 0.303}, "r2SCAN": {"vacuum_step_hafnia_less_silica_eV": -0.741, "slab_gap_eV": 2.668, "highest_filled_state_shares": {"Si": 0.0, "O": 0.96, "Hf": 0.04, "Tm": 0.0, "Nb": 0.0}, "lowest_empty_state_shares": {"Si": 0.03, "O": 0.32, "Hf": 0.01, "Tm": 0.0, "Nb": 0.64}, "threshold_shift_V": -1.374, "largest_force_left_eV_per_angstrom": 0.069, "dopants": {"Nb": {"effective_coordination_number": 4.71, "oxygen_bond_angstrom": 1.925, "share_of_its_oxygens_on_Si": 0.37, "share_of_its_oxygens_on_Hf": 0.47}, "Tm": {"effective_coordination_number": 5.29, "oxygen_bond_angstrom": 2.207, "share_of_its_oxygens_on_Si": 0.35, "share_of_its_oxygens_on_Hf": 0.42}}, "Si_O_Si_bridges": 38, "oxygens_on_one_Si": 21, "O_O_bonds": 0}, "structure_from_the_learned_potentials": {"cell_angstrom": [10.5, 10.5, 31.0], "elements": "Si O Si O Si O Si Si O O O Si O Si O O O Si O O O O Si O Si O O O O Si O O O O O O Si Si Si Si Si O O O O O Si O O O O O O O O O Si O O O Si Si O O O Si O Si O O Si Si O O Hf Hf O O Hf O Hf O O O O Hf Hf O Hf O Hf O O Hf O O O O O Hf O Hf O O O O Hf O O O O Hf O O Hf O O Hf Hf O O Hf O Hf Hf O Hf O O O Hf O O O Hf O O O O O O Hf Hf O Tm O O O O O O O O O O Tm Nb Tm Nb Nb O O O O Nb Nb Tm O Nb O Tm O O O O O O O O Tm", "tags": "010100001111110111111101100110010010111010000111100000100001010011010010121221122121122112221112211121211111221211112211122212121221221222121222111111111111111111111111111111111111", "positions_angstrom": [[3.743, 9.258, 7.287], [5.688, 3.274, 10.808], [0.996, 9.025, 6.445], [3.197, 8.29, 15.178], [5.669, 6.847, 7.453], [3.729, 0.395, 7.5], [1.188, 6.043, 6.126], [9.689, 3.949, 5.894], [7.655, 7.289, 13.045], [9.737, 2.204, 17.323], [7.506, 3.64, 12.614], [8.672, 1.511, 9.336], [1.206, 7.736, 10.241], [1.71, 4.379, 10.875], [6.398, 7.084, 8.878], [10.116, 6.953, 12.149], [2.973, 0.373, 19.581], [9.658, 2.095, 15.715], [0.429, 4.574, 9.89], [8.857, 0.399, 10.502], [7.024, 5.302, 15.49], [3.609, 1.641, 10.866], [3.985, 4.706, 6.247], [9.249, 9.394, 12.644], [2.864, 0.296, 11.401], [5.349, 4.508, 5.322], [6.988, 3.467, 7.155], [8.367, 2.929, 10.124], [4.007, 9.91, 12.059], [10.188, 5.199, 8.56], [9.614, 4.097, 7.522], [0.441, 8.589, 15.621], [8.946, 6.193, 8.845], [3.477, 3.138, 6.486], [1.961, 5.734, 11.736], [4.702, 2.614, 8.567], [8.794, 6.085, 18.405], [8.786, 7.876, 12.11], [4.296, 2.888, 10.103], [4.295, 1.884, 7.183], [7.243, 3.761, 11.053], [2.595, 9.152, 6.138], [4.532, 5.652, 7.498], [8.241, 4.316, 5.189], [0.747, 9.041, 8.056], [3.101, 4.015, 10.144], [1.153, 7.146, 11.725], [8.168, 7.897, 10.616], [1.984, 7.938, 12.846], [8.18, 1.117, 6.151], [0.695, 7.567, 5.779], [9.844, 1.242, 8.16], [0.072, 10.287, 5.957], [0.232, 5.026, 5.308], [7.358, 0.479, 12.914], [2.716, 5.594, 5.722], [6.854, 4.629, 6.004], [5.634, 1.477, 6.371], [7.288, 1.22, 8.562], [7.239, 0.941, 18.838], [9.772, 1.103, 6.509], [8.758, 0.406, 12.108], [5.046, 8.304, 6.95], [3.22, 8.6, 8.68], [7.296, 5.323, 10.616], [7.675, 6.613, 9.743], [6.85, 6.189, 6.514], [1.76, 8.918, 9.305], [0.929, 5.877, 7.737], [10.278, 2.436, 5.71], [2.251, 9.648, 18.613], [7.044, 1.832, 7.066], [3.68, 2.954, 19.621], [3.02, 3.03, 23.798], [1.982, 2.111, 18.774], [1.771, 6.521, 25.384], [5.874, 4.776, 25.808], [9.611, 8.272, 22.108], [10.167, 10.209, 21.498], [0.625, 4.772, 25.811], [1.772, 3.024, 25.384], [0.282, 0.928, 19.619], [8.269, 3.023, 23.799], [2.768, 8.519, 19.866], [9.091, 10.109, 17.159], [9.683, 8.272, 24.28], [7.021, 3.024, 25.385], [4.056, 0.106, 15.355], [0.305, 4.285, 20.498], [0.627, 8.272, 25.805], [4.434, 8.276, 24.28], [5.548, 10.025, 23.995], [4.353, 4.782, 22.129], [1.206, 4.756, 16.693], [1.798, 5.571, 20.675], [0.626, 1.274, 25.807], [8.268, 6.527, 23.798], [9.59, 4.713, 22.133], [2.449, 3.108, 16.932], [3.396, 3.08, 21.619], [3.068, 4.777, 25.757], [5.424, 6.392, 21.489], [0.297, 6.52, 23.995], [4.804, 6.519, 13.793], [4.751, 6.17, 19.583], [1.545, 9.961, 21.616], [3.478, 9.807, 21.469], [9.384, 1.41, 22.181], [0.299, 3.024, 23.994], [3.018, 10.023, 23.797], [5.049, 3.755, 16.212], [9.684, 4.772, 24.281], [8.821, 9.997, 19.987], [4.41, 8.068, 22.117], [7.075, 9.196, 19.455], [6.201, 9.263, 14.816], [8.318, 1.277, 25.756], [1.77, 10.022, 25.382], [6.759, 7.086, 14.765], [0.789, 3.864, 18.597], [2.479, 5.948, 17.601], [9.684, 1.274, 24.281], [5.876, 1.274, 25.81], [7.02, 6.525, 25.383], [7.894, 3.144, 21.73], [3.068, 8.274, 25.755], [2.81, 6.603, 19.392], [3.068, 1.276, 25.75], [8.989, 2.934, 19.984], [8.315, 4.775, 25.753], [4.434, 4.775, 24.281], [7.05, 7.586, 20.836], [8.319, 8.275, 25.757], [8.268, 10.026, 23.799], [8.618, 6.568, 21.661], [5.548, 3.024, 23.996], [3.019, 6.524, 23.798], [5.877, 8.277, 25.807], [7.558, 5.11, 18.261], [0.295, 10.023, 23.995], [7.074, 5.135, 21.714], [4.436, 1.274, 24.279], [7.022, 10.024, 25.386], [5.547, 6.526, 23.993], [6.787, 3.412, 14.521], [5.087, 2.161, 14.252], [4.063, 1.246, 22.037], [3.377, 9.013, 17.573], [1.747, 0.63, 12.576], [2.063, 5.506, 14.966], [1.524, 2.789, 21.001], [10.406, 0.78, 15.024], [1.797, 0.418, 17.476], [4.594, 1.428, 17.458], [8.347, 7.676, 18.388], [8.318, 10.04, 14.963], [9.073, 1.324, 18.875], [5.292, 0.2, 13.462], [0.915, 2.114, 13.434], [3.988, 2.218, 15.944], [8.37, 8.02, 15.661], [1.371, 3.334, 12.096], [0.813, 8.755, 18.377], [9.497, 5.916, 19.887], [4.868, 9.094, 16.442], [9.877, 8.415, 17.092], [5.72, 5.36, 17.374], [2.305, 1.857, 14.719], [3.038, 6.862, 14.092], [10.027, 6.081, 17.284], [1.866, 10.184, 15.446], [6.268, 2.485, 21.054], [1.924, 10.243, 10.2], [0.015, 3.339, 15.083], [9.739, 1.575, 12.658], [5.37, 7.229, 16.407], [8.098, 1.888, 15.331], [5.443, 9.892, 20.346], [6.17, 9.438, 17.655], [5.249, 1.373, 19.55]]}, "structure_after_r2SCAN": {"cell_angstrom": [10.5, 10.5, 31.0], "elements": "Si O Si O Si O Si Si O O O Si O Si O O O Si O O O O Si O Si O O O O Si O O O O O O Si Si Si Si Si O O O O O Si O O O O O O O O O Si O O O Si Si O O O Si O Si O O Si Si O O Hf Hf O O Hf O Hf O O O O Hf Hf O Hf O Hf O O Hf O O O O O Hf O Hf O O O O Hf O O O O Hf O O Hf O O Hf Hf O O Hf O Hf Hf O Hf O O O Hf O O O Hf O O O O O O Hf Hf O Tm O O O O O O O O O O Tm Nb Tm Nb Nb O O O O Nb Nb Tm O Nb O Tm O O O O O O O O Tm", "tags": "010100001111110111111101100110010010111010000111100000100001010011010010121221122121122112221112211121211111221211112211122212121221221222121222111111111111111111111111111111111111", "positions_angstrom": [[3.743, 9.258, 7.287], [5.702, 3.273, 10.795], [0.996, 9.025, 6.445], [3.286, 8.211, 15.176], [5.669, 6.847, 7.453], [3.729, 0.395, 7.5], [1.188, 6.043, 6.126], [9.689, 3.949, 5.894], [7.716, 7.247, 13.04], [9.88, 2.108, 17.333], [7.544, 3.609, 12.595], [8.673, 1.505, 9.335], [1.23, 7.742, 10.252], [1.712, 4.342, 10.86], [6.398, 7.084, 8.878], [10.156, 6.895, 12.125], [3.103, 0.312, 19.56], [9.763, 2.03, 15.731], [0.428, 4.551, 9.878], [8.857, 0.382, 10.487], [7.114, 5.255, 15.501], [3.671, 1.598, 10.895], [3.985, 4.706, 6.247], [9.322, 9.34, 12.601], [2.907, 0.249, 11.405], [5.349, 4.508, 5.322], [6.988, 3.467, 7.155], [8.377, 2.927, 10.109], [4.051, 9.814, 11.993], [10.188, 5.199, 8.56], [9.614, 4.097, 7.522], [0.475, 8.561, 15.571], [8.946, 6.193, 8.845], [3.477, 3.138, 6.486], [1.995, 5.701, 11.694], [4.702, 2.614, 8.567], [8.896, 6.015, 18.39], [8.835, 7.828, 12.092], [4.309, 2.858, 10.112], [4.295, 1.884, 7.183], [7.257, 3.752, 11.043], [2.595, 9.152, 6.138], [4.532, 5.652, 7.498], [8.241, 4.316, 5.189], [0.747, 9.041, 8.056], [3.09, 3.953, 10.123], [1.2, 7.115, 11.726], [8.18, 7.884, 10.615], [2.035, 7.884, 12.856], [8.18, 1.117, 6.151], [0.695, 7.567, 5.779], [9.844, 1.242, 8.16], [0.072, 10.287, 5.957], [0.232, 5.026, 5.308], [7.441, 0.432, 12.919], [2.716, 5.594, 5.722], [6.854, 4.629, 6.004], [5.634, 1.477, 6.371], [7.288, 1.22, 8.562], [7.362, 0.834, 18.875], [9.772, 1.103, 6.509], [8.825, 0.357, 12.096], [5.046, 8.304, 6.95], [3.22, 8.6, 8.68], [7.3, 5.317, 10.613], [7.675, 6.607, 9.744], [6.85, 6.189, 6.514], [1.762, 8.922, 9.31], [0.929, 5.877, 7.737], [10.278, 2.436, 5.71], [2.367, 9.603, 18.591], [7.044, 1.832, 7.066], [3.8, 2.875, 19.609], [3.11, 2.935, 23.788], [2.096, 2.052, 18.764], [1.861, 6.427, 25.375], [5.965, 4.682, 25.798], [9.715, 8.167, 22.108], [10.271, 10.094, 21.529], [0.715, 4.678, 25.801], [1.862, 2.929, 25.375], [0.409, 0.843, 19.605], [8.36, 2.929, 23.789], [2.876, 8.459, 19.837], [9.183, 10.024, 17.153], [9.773, 8.177, 24.27], [7.112, 2.93, 25.375], [4.132, 0.044, 15.31], [0.416, 4.218, 20.481], [0.717, 8.178, 25.795], [4.524, 8.181, 24.27], [5.639, 9.931, 23.985], [4.448, 4.699, 22.116], [1.335, 4.691, 16.701], [1.889, 5.527, 20.643], [0.717, 1.18, 25.798], [8.359, 6.433, 23.788], [9.702, 4.625, 22.12], [2.574, 3.052, 16.93], [3.508, 2.989, 21.615], [3.158, 4.683, 25.747], [5.536, 6.294, 21.481], [0.387, 6.426, 23.985], [4.893, 6.457, 13.78], [4.856, 6.088, 19.574], [1.652, 9.872, 21.586], [3.588, 9.71, 21.462], [9.478, 1.314, 22.166], [0.39, 2.93, 23.984], [3.108, 9.929, 23.787], [5.156, 3.685, 16.173], [9.774, 4.678, 24.272], [8.958, 9.905, 19.988], [4.51, 7.966, 22.102], [7.196, 9.117, 19.459], [6.29, 9.204, 14.801], [8.409, 1.183, 25.746], [1.86, 9.928, 25.372], [6.853, 7.034, 14.778], [0.892, 3.803, 18.578], [2.615, 5.872, 17.594], [9.774, 1.18, 24.271], [5.966, 1.18, 25.8], [7.11, 6.43, 25.374], [8.009, 3.053, 21.724], [3.159, 8.18, 25.745], [2.925, 6.548, 19.379], [3.158, 1.182, 25.74], [9.114, 2.856, 19.978], [8.406, 4.681, 25.743], [4.524, 4.681, 24.271], [7.162, 7.495, 20.829], [8.409, 8.18, 25.747], [8.358, 9.931, 23.789], [8.717, 6.473, 21.657], [5.638, 2.93, 23.986], [3.109, 6.43, 23.788], [5.967, 8.183, 25.798], [7.662, 5.036, 18.234], [0.385, 9.929, 23.985], [7.181, 5.042, 21.712], [4.526, 1.18, 24.269], [7.112, 9.93, 25.376], [5.638, 6.432, 23.984], [6.885, 3.349, 14.538], [5.195, 2.076, 14.23], [4.174, 1.15, 22.01], [3.484, 8.968, 17.543], [1.849, 0.567, 12.629], [2.177, 5.43, 14.954], [1.638, 2.733, 20.987], [10.512, 0.736, 15.015], [1.921, 0.374, 17.451], [4.734, 1.34, 17.416], [8.438, 7.601, 18.368], [8.44, 9.97, 14.961], [9.2, 1.236, 18.896], [5.356, 0.114, 13.414], [0.989, 2.081, 13.445], [4.096, 2.14, 15.915], [8.443, 7.949, 15.657], [1.388, 3.289, 12.073], [0.932, 8.7, 18.336], [9.59, 5.838, 19.871], [4.979, 9.041, 16.427], [9.986, 8.335, 17.087], [5.795, 5.295, 17.374], [2.399, 1.859, 14.705], [3.128, 6.794, 14.074], [10.14, 6.035, 17.279], [1.961, 10.11, 15.407], [6.376, 2.419, 21.041], [1.934, 10.255, 10.198], [0.08, 3.284, 15.066], [9.837, 1.492, 12.644], [5.457, 7.172, 16.41], [8.202, 1.816, 15.354], [5.552, 9.784, 20.336], [6.268, 9.368, 17.656], [5.351, 1.274, 19.552]]}, "notes_on_the_results": {"known_limit": "Where our DFT code holds a lanthanide's 4f shell in the core, it uses pslibrary's PAW files with an added f projector. That projector was set by agreement with VASP, so a repeat in VASP isn't wholly independent. "}, "run_times": ["melt and quench of 2 cells with the learned potential PET-MAD, 64 runs (180 atoms): 2,581 to 5,042 s each on 4 vCPUs (AMD EPYC, Intel Xeon).", "r²SCAN relaxation in our DFT code, 128 runs (180 atoms): 157 to 736 s each on 16 vCPUs (AMD EPYC, Intel Xeon).", "HSE06 single point in our DFT code, 4 runs (180 atoms): 952 to 1,019 s each on 16 vCPUs (AMD EPYC)."]}